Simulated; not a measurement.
{"material": "amorphous SiO₂/largely crystalline HfO₂ with an oxide layer of 50% Mo and 50% Y", "family": "dipole layers between amorphous silica and largely crystalline hafnia", "design": {"dopant": "Y", "codopant": "Mo", "share": 50}, "added_cations_1e14_per_cm2": {"Mo": 3.63, "Y": 3.63}, "method": "Learned potentials made this structure. NEP89 quenched the two films, and PET-MAD relaxed them, and then, with every mass set to 25 u, melted the middle of the stack at 5000 K, held it at 3200 K for 4.5 ps, cooled it to 1400 K in 9 ps and then to 100 K, and relaxed it. r²SCAN at 500 eV (PAW, Γ point, dipole correction) then relaxed it for up to 12 steps, towards 0.12 eV/Å. Atoms tagged 0 stayed where the potentials put them, and those tagged 2 moved as one body. The undoped stacks' and crystalline oxides' values were calculated beforehand in the DFT code, with the same PAW files. A threshold shift is the vacuum step of a blank, which is the same stack with a layer of HfO₂, less this stack's.", "check_against_measurements": "This method missed its check: for six elements, differences between mean shifts were 0.32 V off, where 0.25 was allowed and predicting no change gives 0.44. That supports a large change's direction, and not its size. The other quantities are unchecked. No measured shift was compared for Mo. Measured with Y alone, in other stacks: −0.14 V for 0.1 nm of its oxide, and −0.22 V for 0.7 nm (Zheng et al., IEEE Transactions on Electron Devices, 2022).", "limits": "There is no silicon channel, gate metal or fixed charge, and the layer was put at the interface by hand. The potentials have no explicit long-range electrostatics. PET-MAD's energies favour large dipoles more than r²SCAN's do, so it probably exaggerates differences between layers. The slab's free faces can set its gap. The melt's height is fixed by an assumed volume for each oxide, which the added thickness mostly repeats.", "note": "This is one small glass. Its step scatters from glass to glass by 0.6 to 1.2 V, depending on the layer, so only the mean of many is a prediction. A state's shares are as the DFT code divides it among the atoms, and another division would give other shares.", "zero_of_the_shifts": "The blank only adds HfO₂ to HfO₂, which should shift nothing, yet its vacuum step lies 0.26 ± 0.05 V from that of the stack with no layer, for an unknown cause. So the zero of these shifts is unsure by about that much, and those from the blank were mostly more negative than the measured ones. This layer's mean shift is negative from the blank and positive from the stack with no layer, so the calculation doesn't show which way it moves a threshold.", "threshold_shift_of_all_cells_V": {"mean": -0.226, "standard_error": 0.074, "cells": 128, "mean_from_the_stack_with_no_layer": 0.039}, "r2SCAN": {"vacuum_step_hafnia_less_silica_eV": -1.334, "slab_gap_eV": 2.616, "highest_filled_state_shares": {"O": 0.95, "Si": 0.0, "Hf": 0.05, "Mo": 0.0, "Y": 0.0}, "lowest_empty_state_shares": {"O": 0.36, "Si": 0.01, "Hf": 0.0, "Mo": 0.61, "Y": 0.01}, "threshold_shift_V": 0.058, "largest_force_left_eV_per_angstrom": 0.105, "dopants": {"Mo": {"effective_coordination_number": 4.04, "oxygen_bond_angstrom": 1.789, "share_of_its_oxygens_on_Si": 0.12, "share_of_its_oxygens_on_Hf": 0.25}, "Y": {"effective_coordination_number": 4.85, "oxygen_bond_angstrom": 2.259, "share_of_its_oxygens_on_Si": 0.38, "share_of_its_oxygens_on_Hf": 0.33}}, "Si_O_Si_bridges": 43, "oxygens_on_one_Si": 10, "O_O_bonds": 0}, "structure_from_the_learned_potentials": {"cell_angstrom": [10.5, 10.5, 30.0], "elements": "O O O O O O Si O Si Si Si O O O O O Si Si Si O O O O O O Si Si Si O O O Si O O O O Si O O O O Si O O O O Si Si O O Si Si O O Si O O O O O Si Si Si Si O O O Si O O O Si O O Hf O O Hf Hf Hf O O O Hf O O O O Hf O O O Hf O O Hf O O O O Hf O Hf O O Hf O O O O O O Hf Hf Hf O Hf Hf O O O Hf Hf O Hf O O O Hf O Hf O O O O O O O O Hf Hf O O Hf Mo Mo O O O Y O O Y O O O Mo O O O O O O O Y O Y O Mo O", "tags": "01000110010010111010110110011101111010000110111101110000110000011010101022221112112112212212212122211122122221112211111112221112121121212122221111111111111111111111111111", "positions_angstrom": [[2.609, 7.785, 8.216], [5.465, 6.357, 11.127], [5.663, 5.964, 8.433], [4.306, 8.141, 6.268], [8.296, 1.01, 6.105], [6.271, 8.573, 11.872], [9.889, 10.15, 12.311], [8.242, 5.737, 7.428], [5.286, 4.387, 8.367], [10.378, 4.578, 11.976], [10.488, 8.053, 6.382], [6.395, 3.799, 7.358], [9.208, 4.11, 13.009], [2.153, 3.563, 5.648], [5.332, 3.927, 9.932], [1.425, 9.884, 9.103], [2.605, 3.529, 11.605], [8.825, 5.439, 5.942], [1.305, 8.27, 9.012], [3.838, 4.085, 7.705], [4.544, 0.971, 10.056], [3.721, 4.65, 11.972], [0.274, 1.742, 5.938], [6.317, 4.287, 12.401], [5.799, 0.735, 12.302], [6.728, 1.001, 6.435], [0.624, 3.317, 6.182], [1.633, 1.436, 17.162], [7.591, 7.13, 9.734], [9.959, 10.457, 10.713], [6.477, 1.127, 8.063], [5.693, 0.275, 9.172], [10.471, 0.798, 13.237], [6.917, 10.298, 10.136], [3.328, 2.131, 11.98], [6.797, 8.0, 7.452], [0.807, 3.487, 9.367], [1.538, 8.068, 5.864], [9.853, 0.628, 8.132], [2.889, 5.972, 6.193], [6.051, 10.086, 6.011], [1.08, 7.505, 12.092], [0.869, 1.912, 9.699], [4.785, 4.361, 5.288], [3.559, 10.007, 12.207], [2.236, 3.913, 10.052], [4.247, 0.834, 11.659], [0.269, 0.456, 9.435], [9.567, 6.902, 5.644], [10.198, 4.222, 10.355], [6.871, 10.135, 11.746], [6.879, 7.173, 11.188], [9.976, 4.324, 5.612], [4.895, 9.647, 8.333], [7.15, 6.618, 8.245], [6.222, 2.207, 5.451], [7.025, 7.474, 21.002], [1.264, 7.636, 10.471], [7.487, 4.775, 5.179], [0.604, 3.731, 7.736], [3.409, 4.463, 6.171], [5.507, 8.925, 7.014], [6.265, 3.812, 5.737], [5.183, 4.775, 11.319], [0.451, 0.248, 17.335], [0.049, 7.833, 8.034], [7.034, 4.322, 15.041], [2.859, 7.511, 6.633], [0.278, 6.101, 12.241], [9.984, 9.557, 6.033], [8.255, 10.092, 12.528], [9.77, 0.587, 6.525], [8.816, 3.622, 22.807], [1.823, 8.873, 22.814], [7.066, 10.287, 23.292], [3.566, 1.227, 24.821], [0.045, 4.745, 21.158], [3.678, 0.709, 19.37], [1.767, 3.395, 20.654], [5.318, 2.374, 24.395], [3.517, 7.45, 20.915], [3.624, 4.75, 21.095], [3.571, 8.918, 24.772], [7.066, 0.712, 19.39], [5.311, 7.118, 19.166], [1.819, 6.151, 23.004], [7.069, 6.478, 24.816], [7.02, 0.383, 17.282], [7.067, 5.037, 23.291], [1.818, 3.624, 22.81], [3.026, 0.501, 17.253], [5.321, 3.62, 22.808], [3.567, 10.286, 23.296], [7.241, 5.656, 17.316], [8.817, 8.871, 22.81], [7.076, 6.035, 19.512], [0.069, 6.478, 24.819], [5.316, 0.9, 23.007], [7.068, 1.228, 24.817], [7.044, 2.215, 20.873], [0.017, 6.015, 19.463], [8.754, 7.181, 19.249], [8.817, 2.375, 24.392], [3.569, 3.669, 24.766], [5.414, 2.245, 15.966], [1.82, 7.622, 24.396], [1.818, 0.901, 23.006], [0.067, 1.229, 24.819], [3.57, 6.476, 24.817], [3.474, 2.232, 20.73], [8.878, 4.697, 19.198], [1.356, 5.378, 15.297], [0.068, 10.288, 23.295], [3.568, 5.037, 23.291], [8.787, 8.588, 20.721], [1.857, 9.98, 19.315], [5.317, 3.31, 20.636], [3.564, 5.998, 19.447], [7.033, 4.741, 21.103], [8.789, 1.905, 19.112], [5.642, 9.997, 14.862], [5.319, 7.623, 24.392], [1.818, 2.374, 24.394], [0.067, 8.919, 24.77], [5.3, 8.58, 20.697], [0.043, 9.999, 21.146], [5.332, 1.931, 19.035], [8.818, 0.898, 23.004], [1.838, 8.601, 20.76], [5.316, 8.872, 22.808], [10.415, 0.68, 19.422], [7.044, 10.004, 21.105], [5.319, 6.149, 23.002], [0.117, 2.208, 20.828], [7.065, 8.92, 24.767], [10.223, 6.302, 17.309], [7.068, 3.671, 24.768], [1.761, 4.844, 19.272], [0.065, 3.67, 24.766], [0.068, 5.038, 23.292], [8.818, 7.623, 24.395], [8.819, 6.15, 23.005], [0.135, 7.464, 20.88], [8.818, 3.317, 20.658], [7.258, 5.362, 13.612], [6.502, 0.849, 15.656], [3.596, 10.021, 21.149], [1.656, 2.067, 18.719], [5.336, 4.599, 19.038], [4.276, 8.47, 13.419], [3.025, 7.825, 15.648], [5.248, 9.915, 19.184], [1.908, 9.022, 17.329], [7.965, 1.425, 14.865], [0.093, 8.71, 12.586], [4.15, 5.076, 14.861], [2.895, 5.979, 15.672], [1.205, 3.648, 12.468], [1.903, 7.393, 18.873], [8.734, 6.253, 14.869], [9.378, 3.851, 16.236], [3.528, 5.506, 17.326], [1.335, 2.299, 15.883], [8.809, 9.908, 19.217], [5.455, 4.28, 16.72], [7.955, 6.486, 12.176], [10.15, 2.474, 14.436], [2.47, 7.454, 12.91], [8.893, 5.491, 16.461], [6.072, 6.572, 13.953]]}, "structure_after_r2SCAN": {"cell_angstrom": [10.5, 10.5, 30.0], "elements": "O O O O O O Si O Si Si Si O O O O O Si Si Si O O O O O O Si Si Si O O O Si O O O O Si O O O O Si O O O O Si Si O O Si Si O O Si O O O O O Si Si Si Si O O O Si O O O Si O O Hf O O Hf Hf Hf O O O Hf O O O O Hf O O O Hf O O Hf O O O O Hf O Hf O O Hf O O O O O O Hf Hf Hf O Hf Hf O O O Hf Hf O Hf O O O Hf O Hf O O O O O O O O Hf Hf O O Hf Mo Mo O O O Y O O Y O O O Mo O O O O O O O Y O Y O Mo O", "tags": "01000110010010111010110110011101111010000110111101110000110000011010101022221112112112212212212122211122122221112211111112221112121121212122221111111111111111111111111111", "positions_angstrom": [[2.609, 7.785, 8.216], [5.454, 6.259, 11.128], [5.663, 5.964, 8.433], [4.306, 8.141, 6.268], [8.296, 1.01, 6.105], [6.258, 8.472, 11.84], [9.873, 10.016, 12.268], [8.242, 5.737, 7.428], [5.286, 4.387, 8.367], [10.362, 4.472, 11.938], [10.488, 8.053, 6.382], [6.395, 3.799, 7.358], [9.178, 3.972, 12.936], [2.153, 3.563, 5.648], [5.339, 3.864, 9.897], [1.43, 9.866, 9.107], [2.595, 3.415, 11.574], [8.825, 5.439, 5.942], [1.304, 8.253, 9.01], [3.838, 4.085, 7.705], [4.575, 0.973, 10.055], [3.714, 4.531, 11.942], [0.274, 1.742, 5.938], [6.317, 4.129, 12.325], [5.794, 0.637, 12.301], [6.728, 1.001, 6.435], [0.624, 3.317, 6.182], [1.431, 1.187, 16.961], [7.596, 7.09, 9.738], [9.94, 10.346, 10.679], [6.477, 1.127, 8.063], [5.707, 0.261, 9.166], [10.456, 0.658, 13.192], [6.911, 10.236, 10.126], [3.298, 2.011, 11.981], [6.797, 8.0, 7.452], [0.804, 3.44, 9.352], [1.538, 8.068, 5.864], [9.853, 0.628, 8.132], [2.889, 5.972, 6.193], [6.051, 10.086, 6.011], [1.051, 7.381, 12.053], [0.828, 1.872, 9.732], [4.785, 4.361, 5.288], [3.578, 9.863, 12.085], [2.246, 3.829, 10.023], [4.245, 0.74, 11.637], [0.255, 0.416, 9.433], [9.567, 6.902, 5.644], [10.188, 4.176, 10.314], [6.856, 10.034, 11.728], [6.872, 7.072, 11.182], [9.976, 4.324, 5.612], [4.895, 9.647, 8.333], [7.15, 6.618, 8.245], [6.222, 2.207, 5.451], [6.743, 7.168, 20.768], [1.256, 7.575, 10.448], [7.487, 4.775, 5.179], [0.604, 3.731, 7.736], [3.409, 4.463, 6.171], [5.507, 8.925, 7.014], [6.265, 3.812, 5.737], [5.172, 4.67, 11.296], [0.192, 0.06, 17.081], [0.049, 7.833, 8.034], [6.953, 4.085, 14.944], [2.859, 7.511, 6.633], [0.229, 6.0, 12.2], [9.984, 9.557, 6.033], [8.246, 9.935, 12.49], [9.77, 0.587, 6.525], [8.526, 3.287, 22.561], [1.534, 8.538, 22.568], [6.777, 9.952, 23.046], [3.277, 0.892, 24.575], [-0.251, 4.423, 20.914], [3.404, 0.402, 19.143], [1.503, 3.08, 20.415], [5.028, 2.039, 24.149], [3.232, 7.13, 20.682], [3.349, 4.431, 20.849], [3.282, 8.583, 24.526], [6.785, 0.414, 19.173], [5.029, 6.825, 18.93], [1.53, 5.816, 22.758], [6.78, 6.142, 24.571], [6.785, 0.116, 17.073], [6.778, 4.701, 23.045], [1.529, 3.288, 22.564], [2.772, 0.19, 17.037], [5.032, 3.285, 22.562], [3.278, 9.951, 23.05], [6.961, 5.401, 17.13], [8.528, 8.536, 22.565], [6.785, 5.747, 19.285], [-0.22, 6.142, 24.573], [5.027, 0.564, 22.761], [6.779, 0.893, 24.571], [6.764, 1.904, 20.644], [-0.245, 5.72, 19.259], [8.479, 6.883, 19.026], [8.528, 2.039, 24.146], [3.28, 3.334, 24.52], [5.264, 1.995, 15.689], [1.531, 7.287, 24.151], [1.529, 0.566, 22.76], [-0.222, 0.894, 24.573], [3.28, 6.14, 24.571], [3.202, 1.912, 20.515], [8.611, 4.401, 18.922], [1.19, 5.197, 15.023], [-0.221, 9.953, 23.049], [3.279, 4.701, 23.045], [8.51, 8.291, 20.477], [1.552, 9.692, 19.068], [5.033, 3.003, 20.392], [3.286, 5.698, 19.209], [6.76, 4.422, 20.85], [8.503, 1.618, 18.876], [5.567, 9.718, 14.643], [5.03, 7.288, 24.147], [1.529, 2.039, 24.149], [-0.222, 8.584, 24.524], [5.015, 8.264, 20.454], [-0.24, 9.693, 20.897], [5.051, 1.627, 18.809], [8.529, 0.563, 22.758], [1.559, 8.299, 20.51], [5.027, 8.536, 22.562], [10.136, 0.396, 19.179], [6.768, 9.685, 20.866], [5.03, 5.813, 22.756], [-0.159, 1.905, 20.576], [6.776, 8.585, 24.521], [10.023, 6.008, 17.146], [6.779, 3.336, 24.523], [1.49, 4.55, 19.051], [-0.224, 3.335, 24.52], [-0.222, 4.703, 23.046], [8.529, 7.288, 24.15], [8.53, 5.815, 22.759], [-0.14, 7.161, 20.662], [8.534, 3.018, 20.404], [7.224, 5.204, 13.566], [6.367, 0.61, 15.439], [3.302, 9.696, 20.897], [1.45, 1.782, 18.524], [5.053, 4.301, 18.794], [4.284, 8.296, 13.285], [2.852, 7.623, 15.551], [4.979, 9.611, 18.953], [1.571, 8.744, 17.073], [7.865, 1.197, 14.734], [0.085, 8.59, 12.573], [4.035, 4.91, 14.656], [2.726, 5.79, 15.43], [1.187, 3.547, 12.411], [1.63, 7.119, 18.645], [8.658, 5.994, 14.813], [9.202, 3.531, 16.186], [3.26, 5.236, 17.086], [1.222, 2.14, 15.734], [8.543, 9.617, 18.97], [5.217, 4.031, 16.474], [7.93, 6.36, 12.161], [10.017, 2.32, 14.355], [2.435, 7.276, 12.876], [8.664, 5.157, 16.388], [6.028, 6.399, 13.908]]}, "run_times": ["melt and quench of 2 cells with the learned potential PET-MAD, 64 runs (170 atoms): 2,051 to 5,493 s each on 4 vCPUs (AMD EPYC, Intel Xeon).", "r²SCAN relaxation, 128 runs (170 atoms): 131 to 1,350 s each on 16 vCPUs (AMD EPYC, Intel Xeon).", "HSE06 single point, 4 runs (170 atoms): 487 to 845 s each on 16 vCPUs (AMD EPYC, Intel Xeon)."]}